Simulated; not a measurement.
{"formula": "Ga2TiI8", "space_group": "C2/m", "property": "altermagnetism and spin splitting", "method": {"name": "r²SCAN+U+rVV10 (U = 1.4 eV on Ti)", "program": "dft", "known_error": "Its classing of a given order agreed with a second analysis for all 137 antiferromagnets in our tests, so it is as sure as the calculated order and structure."}, "notes": ["These values belong to the calculated collinear order, which may well not be the real one, and another order would have others.", "The values leave out spin–orbit coupling.", "The remaining notes are on the crystal's structure and ground state.", "In our tests on five chlorides and bromides, the gap in r²SCAN with a U was up to 1.5 eV too narrow.", "r²SCAN+U+rVV10 can choose the wrong magnetic order, or give one to a crystal that really has none."], "caution": "The crystal's structure or ground state is in some doubt; see the notes after the results.", "values": {"is_altermagnet": false, "largest_spin_moment_within_a_sphere_μB": 1.66}, "structure": {"cell": {"a": 14.488, "b": 8.645, "c": 6.875, "beta": 93.1}, "sites": [["Ga", "4i", 0.1742, 0, 0.6156], ["Ti", "2a", 0, 0, 0], ["I", "4i", 0.1743, 0, 0.2397], ["I", "4i", 0.3412, 0, 0.7376], ["I", "8j", 0.0835, 0.2305, 0.7539]], "relaxed_in": "r²SCAN+U+rVV10 (U = 1.4 eV on Ti)", "starting_structure": "a calculated one from the Open Quantum Materials Database"}, "ground_state": {"method": "r²SCAN+U+rVV10", "program": "dft", "energy_above_hull_meV_per_atom": 0, "magnetic_order": "antiferromagnetic"}, "notes_on_the_results": {"notes": ["In the calculated order, spins are opposed in all of the Ti–Ti pairs at 6.88 Å and in all at 8.44 Å. The real crystal's pattern can be another.", "It isn't an altermagnet, since a translation takes one spin's atoms to the other's, which makes the two spins' bands the same at every k-point. None of the orders that were searched is one.", "The remaining notes are on the crystal's structure and ground state.", "The crystal's relaxation moved far from the starting structure."]}}